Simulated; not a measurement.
{"formula": "Zr4PdSn", "space_group": "P4/mcc", "property": "orbital make-up of the electronic states", "method": {"name": "r²SCAN, with Löwdin's projections of the states", "program": "our DFT code", "known_error": "In our tests on 61 crystals, our DFT code and VASP agreed within 0.05 eV on a centre and 1 point on a share nine times in ten, but another choice of orbitals often changes a share by 10 to 60% of itself, and typically moves a centre by 0.1 eV, or by 0.3 for an early metal's d and 0.7 for a metal's p."}, "notes": ["Our DFT code projects the states on free atoms' orbitals, made orthogonal by Löwdin's method, and our own script averages over energy, so counts and shares are approximate.", "A shell's centre is the mean energy of the middle 80% of its filled states, over all its element's atoms, and its marks are the means around their 10% and 90% points. Its count includes its share of the bonds, so a formally empty shell has one too.", "Energies are from the Fermi level, and states are counted down to −12 eV, or −17 for Zr 4d, Sn 5s and Sn 5p. A shell may have gaps between its marks, so its centre is a mean and needn't be a level. Weight in a distant band can pull a mark far out, and the centre too.", "Densities of states are of both spins, and are converged to about 5%, except beside narrow peaks and in dips. Those at the Fermi level are averaged over about 0.1 eV, so beside a steep edge they take in its tail.", "The rest of the states lies in shells that aren't named, such as most elements' outer s, or in no orbital, as between the atoms. Most metals' empty p shells aren't projected on, so their neighbours' counts and shares take in part of that weight.", "These states are calculated without spin–orbit coupling, which would split Sn 5p."], "structure": {"cell": {"a": 6.806, "c": 5.611}, "sites": [["Zr", "8m", 0.1455, 0.3361, 0], ["Pd", "2a", 0, 0, 0.25], ["Sn", "2c", 0.5, 0.5, 0.25]], "relaxed_in": "r²SCAN", "starting_structure": "a calculated one from the Alexandria database"}, "values": {"filled_shells": {"Zr 4d": {"electrons_per_atom": 3.0, "centre_eV": -1.37, "lower_mark_eV": -4.0, "upper_mark_eV": -0.2}, "Pd 4d": {"electrons_per_atom": 9.1, "centre_eV": -3.98, "lower_mark_eV": -4.8, "upper_mark_eV": -2.7}, "Sn 5s": {"electrons_per_atom": 1.3, "centre_eV": -8.03, "lower_mark_eV": -9.9, "upper_mark_eV": -3.6}, "Sn 5p": {"electrons_per_atom": 3.0, "centre_eV": -2.92, "lower_mark_eV": -6.4, "upper_mark_eV": -1.0}}, "states_at_the_fermi_level_per_eV_per_atom": 0.97, "mean_states_per_eV_per_atom_in_ranges_from_the_fermi_level": {"−1.5 to 0 eV": 1.08, "−0.3 to 0 eV": 1.0, "0 to 0.3 eV": 0.82, "0 to 1.5 eV": 0.84}, "shares_at_the_fermi_level_percent": {"Zr 4d": 80, "Sn 5p": 3, "Pd 4d": 3, "Sn 5s": 1, "the rest": 13}, "states_at_the_fermi_level_per_eV_per_atom_of_its_element": {"Zr 4d": 1.17, "Pd 4d": 0.15, "Sn 5s": 0.04, "Sn 5p": 0.17}}, "ground_state": {"method": "r²SCAN", "program": "our DFT code", "energy_above_hull_meV_per_atom": 79, "magnetic_order": "none"}, "notes_on_the_results": {"notes": ["Within 1.5 eV of the Fermi level the density of states, per eV and atom and averaged over about 0.1 eV, is highest (1.53) at −0.40 eV. It stays above half of that from −1.23 to +0.13 eV. Within 1.5 eV of the Fermi level it is lowest (0.61) at +0.60 eV."]}, "run_times": {"this_property": ["Our DFT code, r²SCAN single point with density of states (12 atoms, 175 k-points, 1,200-point k-mesh for the density of states): 43 s on 16 vCPUs (Intel Xeon)."]}}